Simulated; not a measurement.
{"formula": "Ti4ON3", "space_group": "Pm-3m", "property": "plasma frequency and Fermi velocity", "method": {"name": "r²SCAN", "program": "The DFT code and BoltzTraP2 26.3.1", "known_error": "In our tests on 28 metals, its plasma frequencies missed the measured ones by 13% in the median and were mostly too high, most of all in the magnets Fe and FeSn, at 1.7 and 2.6 times the measured."}, "notes": ["BoltzTraP2 interpolated the bands from 110 irreducible k-points. The sums over the Fermi surface are at 300 K, without spin–orbit coupling. The plasma frequency is Drude's, unscreened. All electrons are taken to have one mean free path λ, which isn't calculated. Correlations that make electrons heavier are left out."], "structure": {"cell": {"a": 4.238}, "sites": [["Ti", "1a", 0, 0, 0], ["Ti", "3c", 0, 0.5, 0.5], ["O", "1b", 0.5, 0.5, 0.5], ["N", "3d", 0.5, 0, 0]], "relaxed_in": "r²SCAN", "starting_structure": "an ordered model of a disordered alloy, made by putting other elements into a structure from the Materials Project or the Crystallography Open Database and relaxing it with the learned potential PET-OMat"}, "values": {"plasma_frequency_eV": 7.5, "rms_fermi_velocity_1e5_m_per_s": 6.56, "resistivity_times_mean_free_path_1e-16_ohm_m2": 5.83}, "ground_state": {"method": "r²SCAN", "program": "dft", "energy_above_hull_meV_per_atom": 59, "magnetic_order": "none"}, "run_times": {"this_property": ["r²SCAN single point with band energies, 3 runs (8 atoms, 9×9×9 k-mesh): from 7 s (bands at 56 k-points) to 16 s (bands at 320 k-points) on 4 vCPUs (AMD EPYC), summing to 32 s.", "BoltzTraP2, band interpolation and Boltzmann transport, 2 runs (8 atoms, 6 bands): 10 s (56 irreducible k-points) and 12 s (110 irreducible k-points) on 4 vCPUs (AMD EPYC).", "Together these used 3.6 vCPU-minutes."]}}